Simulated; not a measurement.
{"formula": "CH6Br3CaP", "space_group": "P1", "property": "orbital make-up of the electronic states", "method": {"name": "r²SCAN+rVV10, with Löwdin's projections of the states", "program": "our DFT code", "known_error": "In our tests on 61 crystals, our DFT code and VASP agreed within 0.05 eV on a centre and 1 point on a share nine times in ten, but another choice of orbitals often changes a share by 10 to 60% of itself, and typically moves a centre by 0.1 eV, or by 0.3 for an early metal's d and 0.7 for a metal's p."}, "notes": ["Our DFT code projects the states on free atoms' orbitals, made orthogonal by Löwdin's method, and our own script averages over energy, so counts and shares are approximate.", "A shell's centre is the mean energy of the middle 80% of its filled states, over all its element's atoms, and its marks are the means around their 10% and 90% points. Its count includes its share of the bonds, so a formally empty shell has one too.", "Energies are from the valence-band top, and states are counted down to −12 eV, or −17 for C 2p, P 3p and Br 4p. A shell may have gaps between its marks, so its centre is a mean and needn't be a level. Weight in a distant band can pull a mark far out, and the centre too.", "The shares of the highest filled and the lowest empty state are means over any states that are degenerate with them. Those within 0.3 eV can differ, since a flatter band nearby can outweigh that state.", "The rest of the states lies in shells that aren't named, such as most elements' outer s, or in no orbital, as between the atoms. Most metals' empty p shells aren't projected on, so their neighbours' counts and shares take in part of that weight.", "The empty d shell of Ca is projected on for the shares, and not for the counts.", "The d shell of Ca is wide enough to take in part of the neighbours' states, so its weight in the filled states can be too high.", "These states are calculated without spin–orbit coupling, which would split Br 4p.", "The remaining notes are on the crystal's structure and ground state.", "The gap in r²SCAN+rVV10 is typically 20 to 30% too narrow, by our tests."], "caution": "The crystal's structure or ground state is in some doubt; see the notes after the results.", "structure": {"cell": {"a": 7.193, "b": 8.674, "c": 14.233, "alpha": 83.69, "beta": 84.2, "gamma": 81.14}, "sites": [["Ca", "1a", 0, 0, 0], ["Ca", "1a", 0.1118, 0.49, 0.4919], ["Ca", "1a", 0.5002, -0.0022, 0.0016], ["Ca", "1a", 0.6126, 0.4909, 0.4953], ["C", "1a", 0.3127, 0.5605, 0.8995], ["C", "1a", 0.424, 0.0549, 0.3867], ["C", "1a", 0.8088, 0.0458, 0.7074], ["C", "1a", 0.8787, 0.5523, 0.1911], ["P", "1a", 0.3076, 0.9559, 0.3118], ["P", "1a", 0.3209, 0.4513, 0.7998], ["P", "1a", 0.7409, 0.4559, 0.1256], ["P", "1a", 0.7749, 0.9407, 0.6115], ["H", "1a", 0.0175, 0.4825, 0.1963], ["H", "1a", 0.1329, 0.9222, 0.3557], ["H", "1a", 0.1778, 0.5577, 0.9415], ["H", "1a", 0.1736, 0.5138, 0.7434], ["H", "1a", 0.2705, 0.0486, 0.2268], ["H", "1a", 0.3285, 0.6816, 0.8742], ["H", "1a", 0.3029, 0.2927, 0.8256], ["H", "1a", 0.412, 0.8121, 0.291], ["H", "1a", 0.3478, 0.1727, 0.3914], ["H", "1a", 0.4275, 0.5081, 0.9423], ["H", "1a", 0.4241, 0.99, 0.4566], ["H", "1a", 0.4913, 0.4582, 0.7436], ["H", "1a", 0.5603, 0.5419, 0.117], ["H", "1a", 0.5678, 0.0609, 0.3555], ["H", "1a", 0.6036, 0.8797, 0.6246], ["H", "1a", 0.6944, 0.1427, 0.715], ["H", "1a", 0.7173, 0.3058, 0.1687], ["H", "1a", 0.8112, 0.9659, 0.7722], ["H", "1a", 0.823, 0.4361, 0.0339], ["H", "1a", 0.8078, 0.5652, 0.2617], ["H", "1a", 0.7781, 0.0363, 0.5256], ["H", "1a", 0.8923, 0.6678, 0.1548], ["H", "1a", 0.9433, 0.0911, 0.693], ["H", "1a", 0.92, 0.8145, 0.603], ["Br", "1a", 0.1941, 0.231, 0.0669], ["Br", "1a", 0.2844, -0.002, 0.8414], ["Br", "1a", 0.269, 0.7787, 0.0997], ["Br", "1a", 0.3035, 0.7204, 0.5631], ["Br", "1a", 0.3976, 0.4932, 0.3351], ["Br", "1a", 0.3843, 0.2666, 0.5922], ["Br", "1a", 0.7202, 0.2349, 0.9149], ["Br", "1a", 0.7186, 0.9957, 0.1613], ["Br", "1a", 0.804, 0.7664, 0.9373], ["Br", "1a", 0.8298, 0.7338, 0.4143], ["Br", "1a", 0.8353, 0.4853, 0.6537], ["Br", "1a", 0.9172, 0.2702, 0.4163]], "relaxed_in": "r²SCAN+rVV10", "starting_structure": "a calculated one from the Alexandria database"}, "values": {"filled_shells": {"C 2p": {"electrons_per_atom": 3.5, "centre_eV": null, "lower_mark_eV": null, "upper_mark_eV": -3.8}, "P 3p": {"electrons_per_atom": 2.9, "centre_eV": null, "lower_mark_eV": null, "upper_mark_eV": -3.7}, "H 1s": {"electrons_per_atom": 0.7, "centre_eV": -5.32, "lower_mark_eV": -10.3, "upper_mark_eV": -4.0}, "Br 4p": {"electrons_per_atom": 5.7, "centre_eV": -0.86, "lower_mark_eV": -1.6, "upper_mark_eV": -0.2}}, "shares_within_0.3_eV_of_the_valence_band_top_percent": {"Br 4p": 97, "P 3p": 1, "C 2p": 1, "Ca 3d": 1, "the rest": 1}, "shares_within_0.3_eV_of_the_conduction_band_bottom_percent": {"Ca 3d": 62, "H 1s": 7, "P 3p": 5, "Br 4p": 4, "C 2p": 1, "the rest": 21}, "shares_of_the_highest_filled_state_percent": {"Br 4p": 97, "P 3p": 1, "C 2p": 1, "the rest": 1}, "shares_of_the_lowest_empty_state_percent": {"Ca 3d": 58, "H 1s": 7, "P 3p": 5, "Br 4p": 2, "the rest": 27}}, "ground_state": {"method": "r²SCAN+rVV10", "program": "our DFT code", "energy_above_hull_meV_per_atom": 7, "magnetic_order": "none"}, "notes_on_the_results": {"notes": ["Part of C 2p lies far down, among the s bands, which pull its lower mark down to −6.4 eV, and can pull its centre too, which comes out at −4.58 eV, so neither is given as a value.", "Part of P 3p lies far down, among the s bands, which pull its lower mark down to −7.7 eV, and can pull its centre too, which comes out at −5.15 eV, so neither is given as a value.", "The remaining notes are on the crystal's structure and ground state.", "The crystal's relaxation moved far from the starting structure."]}, "run_times": {"this_property": ["Our DFT code, r²SCAN+rVV10 single point with density of states, 2 runs (48 atoms, 36 k-points, 224-point k-mesh for the density of states): 6.8 to 7.1 min each on 16 vCPUs (Intel Xeon).", "Of these, the runs added for the analysis of the shells (methods run: r²SCAN+rVV10) used 1.9 vCPU-hours.", "Of these, the runs added for the analysis of the band edges (methods run: r²SCAN+rVV10) used 1.8 vCPU-hours.", "A calculation may also rest on runs that weren't added for it."]}}